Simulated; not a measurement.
{"series": "infrared bands: on several surfaces: first HfCl₄ binds at X–H and loses Cl as HCl; then NH₃ replaces the grafted group's Cl with NH₂, releasing HCl (three times); and in this step the grafted group loses NH₂ as NH₃ to another X–H", "what_changes": "the surface", "about": "These values are gathered from the members' own records, and the series may have further members that aren't given here. A pair of members is compared in the methods that have both. The methods disagree on it if two put it in opposite orders, each by more than any stated margin, and it's otherwise too close to tell if one is within that margin. Signs are counted likewise. A percentage is null where the mean size is within the margin. Agreement between methods doesn't show that they're right.", "quantities": [{"quantity": "the harmonic wavenumber of the mean N–H stretch of NH₂ on M, after the step, in cm⁻¹", "methods_and_checks": [{"for": ["AlN(10-10), with one NH₂ on each top Al and one H on each top N"], "about": "Plane-wave PAW DFT on slabs in VASP 6.6.1, with each method's force constants at its own minimum, for the atoms around the named group alone. In the quantity's name, M stands for an added group's central atom, A for one of the face's own atoms other than C, N, O or a chalcogen, and Hal for a halogen. A mean is over r²SCAN+rVV10's modes of that motion, by our code's assignment, whatever their phase or intensity, so neither it nor a highest mode need be where a member's band peaks. The other methods' modes are matched to those. Anharmonicity, which these values lack, lowers a stretch of H by about 4%, or more if it's hydrogen-bonded. Against 31 measured bands of groups on semiconductors, r²SCAN+rVV10's wavenumbers (with anharmonicity for stretches of H, and otherwise harmonic) are a median 0.6% off, or 12 cm⁻¹, with 12 too high. 30 are within 6%, and the worst is 7% off. Of 23 differences of 20 cm⁻¹ or more between like bands, 23 have the right sign, and their median error is 30%. That passed our marks, which were a median of 2.5%, nine in ten within 6%, four signs in five, and differences to 50%."}, {"for": ["β-Si₃N₄(0001) with 6.0 NH₂ and 6.0 NH per nm²"], "about": "Plane-wave PAW DFT on slabs in VASP 6.6.1, with each method's force constants at its own minimum, for the atoms around the named group alone. In the quantity's name, M stands for an added group's central atom, A for one of the face's own atoms other than C, N, O or a chalcogen, and Hal for a halogen. A mean is over r²SCAN+rVV10's modes of that motion, by our code's assignment, whatever their phase or intensity, so neither it nor a highest mode need be where a member's band peaks. The other methods' modes are matched to those. Anharmonicity, which these values lack, lowers a stretch of H by about 4%, or more if it's hydrogen-bonded. Against 27 measured bands of groups on oxides and nitrides, mostly as powders or films, r²SCAN+rVV10's wavenumbers (with anharmonicity for stretches of H, and otherwise harmonic) are a median 1.5% off, or 27 cm⁻¹, with 11 too high. 25 are within 6%, and the worst is 9% off. Of 24 differences of 20 cm⁻¹ or more between like bands, 19 have the right sign, and their median error is 60%. 2 more measured bands couldn't be matched with a calculated one. 1 hadn't finished, and couldn't turn the verdict. That missed our marks, which were a median of 2.5%, nine in ten within 6%, four signs in five, and differences to 50%."}], "members": [{"member": "AlN(10-10), with one NH₂ on each top Al and one H on each top N", "note": "Here it's the mean N–H stretch of NH₂ on Hf.", "r²SCAN+rVV10": 3516.0, "rev-vdW-DF2": 3414.0, "PBEsol": 3434.0}, {"member": "β-Si₃N₄(0001) with 6.0 NH₂ and 6.0 NH per nm²", "note": "Here it's the mean N–H stretch of NH₂ on Hf. Its own record lists a doubt.", "r²SCAN+rVV10": 3522.0, "rev-vdW-DF2": 3419.0, "PBEsol": 3448.0}], "agreement": {"margin": 10.0, "all methods": {"on_each_member's_sign": {"agree": 2, "disagree": 0}, "on_each_pair's_order": {"agree": 0, "disagree": 0, "too_close_to_tell": 1}}, "rev-vdW-DF2 against r²SCAN+rVV10": {"on_each_member's_sign": {"agree": 2, "disagree": 0}, "on_each_pair's_order": {"agree": 0, "disagree": 0, "too_close_to_tell": 1}, "mean_difference": -102.0, "mean_absolute_difference_as_percent_of_the_mean_size": 2.9, "mean_absolute_difference_in_changes_between_members_as_percent_of_their_mean_size": null}, "PBEsol against r²SCAN+rVV10": {"on_each_member's_sign": {"agree": 2, "disagree": 0}, "on_each_pair's_order": {"agree": 0, "disagree": 0, "too_close_to_tell": 1}, "mean_difference": -78.0, "mean_absolute_difference_as_percent_of_the_mean_size": 2.2, "mean_absolute_difference_in_changes_between_members_as_percent_of_their_mean_size": null}}}, {"quantity": "the harmonic wavenumber of the mean N–H stretch of NH on A and M, after the step, in cm⁻¹", "methods_and_checks": [{"for": ["AlN(10-10), with one NH₂ on each top Al and one H on each top N"], "about": "Plane-wave PAW DFT on slabs in VASP 6.6.1, with each method's force constants at its own minimum, for the atoms around the named group alone. In the quantity's name, M stands for an added group's central atom, A for one of the face's own atoms other than C, N, O or a chalcogen, and Hal for a halogen. A mean is over r²SCAN+rVV10's modes of that motion, by our code's assignment, whatever their phase or intensity, so neither it nor a highest mode need be where a member's band peaks. The other methods' modes are matched to those. Anharmonicity, which these values lack, lowers a stretch of H by about 4%, or more if it's hydrogen-bonded. Against 31 measured bands of groups on semiconductors, r²SCAN+rVV10's wavenumbers (with anharmonicity for stretches of H, and otherwise harmonic) are a median 0.6% off, or 12 cm⁻¹, with 12 too high. 30 are within 6%, and the worst is 7% off. Of 23 differences of 20 cm⁻¹ or more between like bands, 23 have the right sign, and their median error is 30%. That passed our marks, which were a median of 2.5%, nine in ten within 6%, four signs in five, and differences to 50%."}, {"for": ["β-Si₃N₄(0001) with 6.0 NH₂ and 6.0 NH per nm²"], "about": "Plane-wave PAW DFT on slabs in VASP 6.6.1, with each method's force constants at its own minimum, for the atoms around the named group alone. In the quantity's name, M stands for an added group's central atom, A for one of the face's own atoms other than C, N, O or a chalcogen, and Hal for a halogen. A mean is over r²SCAN+rVV10's modes of that motion, by our code's assignment, whatever their phase or intensity, so neither it nor a highest mode need be where a member's band peaks. The other methods' modes are matched to those. Anharmonicity, which these values lack, lowers a stretch of H by about 4%, or more if it's hydrogen-bonded. Against 27 measured bands of groups on oxides and nitrides, mostly as powders or films, r²SCAN+rVV10's wavenumbers (with anharmonicity for stretches of H, and otherwise harmonic) are a median 1.5% off, or 27 cm⁻¹, with 11 too high. 25 are within 6%, and the worst is 9% off. Of 24 differences of 20 cm⁻¹ or more between like bands, 19 have the right sign, and their median error is 60%. 2 more measured bands couldn't be matched with a calculated one. 1 hadn't finished, and couldn't turn the verdict. That missed our marks, which were a median of 2.5%, nine in ten within 6%, four signs in five, and differences to 50%."}], "members": [{"member": "AlN(10-10), with one NH₂ on each top Al and one H on each top N", "note": "Here it's the mean N–H stretch of NH on Al and Hf.", "r²SCAN+rVV10": 3537.0, "rev-vdW-DF2": 3430.0, "PBEsol": 3463.0}, {"member": "β-Si₃N₄(0001) with 6.0 NH₂ and 6.0 NH per nm²", "note": "Here it's the mean N–H stretch of NH on Hf and Si. Its own record lists a doubt.", "r²SCAN+rVV10": 3449.0, "rev-vdW-DF2": 3344.0, "PBEsol": 3374.0}], "agreement": {"margin": 10.0, "all methods": {"on_each_member's_sign": {"agree": 2, "disagree": 0}, "on_each_pair's_order": {"agree": 1, "disagree": 0}}, "rev-vdW-DF2 against r²SCAN+rVV10": {"on_each_member's_sign": {"agree": 2, "disagree": 0}, "on_each_pair's_order": {"agree": 1, "disagree": 0}, "mean_difference": -106.0, "mean_absolute_difference_as_percent_of_the_mean_size": 3.0, "mean_absolute_difference_in_changes_between_members_as_percent_of_their_mean_size": 2.3}, "PBEsol against r²SCAN+rVV10": {"on_each_member's_sign": {"agree": 2, "disagree": 0}, "on_each_pair's_order": {"agree": 1, "disagree": 0}, "mean_difference": -74.5, "mean_absolute_difference_as_percent_of_the_mean_size": 2.1, "mean_absolute_difference_in_changes_between_members_as_percent_of_their_mean_size": 1.1}}}, {"quantity": "the harmonic wavenumber of the mean scissor of NH₂ on M, after the step, in cm⁻¹", "methods_and_checks": [{"for": ["AlN(10-10), with one NH₂ on each top Al and one H on each top N"], "about": "Plane-wave PAW DFT on slabs in VASP 6.6.1, with each method's force constants at its own minimum, for the atoms around the named group alone. In the quantity's name, M stands for an added group's central atom, A for one of the face's own atoms other than C, N, O or a chalcogen, and Hal for a halogen. A mean is over r²SCAN+rVV10's modes of that motion, by our code's assignment, whatever their phase or intensity, so neither it nor a highest mode need be where a member's band peaks. The other methods' modes are matched to those. Anharmonicity, which these values lack, lowers a stretch of H by about 4%, or more if it's hydrogen-bonded. Against 31 measured bands of groups on semiconductors, r²SCAN+rVV10's wavenumbers (with anharmonicity for stretches of H, and otherwise harmonic) are a median 0.6% off, or 12 cm⁻¹, with 12 too high. 30 are within 6%, and the worst is 7% off. Of 23 differences of 20 cm⁻¹ or more between like bands, 23 have the right sign, and their median error is 30%. That passed our marks, which were a median of 2.5%, nine in ten within 6%, four signs in five, and differences to 50%."}, {"for": ["β-Si₃N₄(0001) with 6.0 NH₂ and 6.0 NH per nm²"], "about": "Plane-wave PAW DFT on slabs in VASP 6.6.1, with each method's force constants at its own minimum, for the atoms around the named group alone. In the quantity's name, M stands for an added group's central atom, A for one of the face's own atoms other than C, N, O or a chalcogen, and Hal for a halogen. A mean is over r²SCAN+rVV10's modes of that motion, by our code's assignment, whatever their phase or intensity, so neither it nor a highest mode need be where a member's band peaks. The other methods' modes are matched to those. Anharmonicity, which these values lack, lowers a stretch of H by about 4%, or more if it's hydrogen-bonded. Against 27 measured bands of groups on oxides and nitrides, mostly as powders or films, r²SCAN+rVV10's wavenumbers (with anharmonicity for stretches of H, and otherwise harmonic) are a median 1.5% off, or 27 cm⁻¹, with 11 too high. 25 are within 6%, and the worst is 9% off. Of 24 differences of 20 cm⁻¹ or more between like bands, 19 have the right sign, and their median error is 60%. 2 more measured bands couldn't be matched with a calculated one. 1 hadn't finished, and couldn't turn the verdict. That missed our marks, which were a median of 2.5%, nine in ten within 6%, four signs in five, and differences to 50%."}], "members": [{"member": "AlN(10-10), with one NH₂ on each top Al and one H on each top N", "note": "Here it's the mean scissor of NH₂ on Hf.", "r²SCAN+rVV10": 1526.0, "rev-vdW-DF2": 1486.0, "PBEsol": 1458.0}, {"member": "β-Si₃N₄(0001) with 6.0 NH₂ and 6.0 NH per nm²", "note": "Here it's the mean scissor of NH₂ on Hf. Its own record lists a doubt.", "r²SCAN+rVV10": 1540.0, "rev-vdW-DF2": 1497.0, "PBEsol": 1469.0}], "agreement": {"margin": 10.0, "all methods": {"on_each_member's_sign": {"agree": 2, "disagree": 0}, "on_each_pair's_order": {"agree": 1, "disagree": 0}}, "rev-vdW-DF2 against r²SCAN+rVV10": {"on_each_member's_sign": {"agree": 2, "disagree": 0}, "on_each_pair's_order": {"agree": 1, "disagree": 0}, "mean_difference": -41.5, "mean_absolute_difference_as_percent_of_the_mean_size": 2.7, "mean_absolute_difference_in_changes_between_members_as_percent_of_their_mean_size": 21.4}, "PBEsol against r²SCAN+rVV10": {"on_each_member's_sign": {"agree": 2, "disagree": 0}, "on_each_pair's_order": {"agree": 1, "disagree": 0}, "mean_difference": -69.5, "mean_absolute_difference_as_percent_of_the_mean_size": 4.5, "mean_absolute_difference_in_changes_between_members_as_percent_of_their_mean_size": 21.4}}}]}